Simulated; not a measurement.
{"property": "XPS core-level shifts at a defect", "host": "bixbyite Y₂O₃", "formula": "Y2O3", "space_group": "Ia-3", "defect": "Al on a site of Y next to N on a site of O", "symbol": "Al_Y–N_O(+3)", "charge": 3, "series": ["Core-level shifts of Al in bixbyite Y₂O₃", "Core-level shifts of N in bixbyite Y₂O₃", "Core-level shifts of the host's atoms around a guest on a site of Y next to N on a site of O in bixbyite Y₂O₃"], "method": "Every value is calculated by DFT, and not measured, in the plane-wave PAW program VASP 6.6.1. The cell has 160 sites, on a lattice from r²SCAN in our DFT code, with one mean-value k-point, a cutoff of 410 eV and the PAW files Al_GW, N, O and Y_sv. The start is the lowest state of this charge in an earlier search of many sites, shapes and spins, in r²SCAN and HSE06. Its relaxation is in the meta-GGA r²SCAN, as a closed shell. That state's bonds, charges and core levels are used to choose at most three atoms, within 5.5 Å of the defect. On that structure, r²SCAN, the screened hybrid HSE06 and the GGA PBEsol give each one's binding energy as the difference of two total energies (ΔSCF), without and with a whole core hole. Its electron leaves the cell, the valence electrons relax, and the atoms and the other core electrons are held. The hole has no spin, and there is no spin–orbit coupling. Such an energy holds a constant of the PAW file, so only its shift is given, from a reference in the same supercell. Our own code aligns each cell with the perfect one by its far atoms' core levels, and takes out the potential of a charged defect's images, as Kumagai and Oba's point charges (Phys. Rev. B 89, 195205) in the crystal's calculated static permittivity. Bader charges are from critic2, with the smooth valence density summed in the whole density's basins, so they can differ from all-electron ones. The warm-ups start from neutral atoms' density, which in a charged cell draws a harmless warning from VASP's mixer (BRMIX).", "definitions": "A positive shift is to a higher binding energy. It's that between two peaks of one sample, with one Fermi level, in the limit of few defects. A defect that moves the Fermi level also moves all the peaks together, which isn't counted. A charged defect's own potential is counted, with no screening by free carriers or by a nearby defect of the other sign. The initial-state part is from the Kohn–Sham core level in the ground state, and the screening part is the rest, which is negative where the electrons screen the hole better than at the reference. The final state is the one that an SCF with a closed shell reached, and there are no satellites, widths or intensities. Few atoms lie beside a dilute defect, so a shift doesn't show that its peak could be seen. A small v is a vacancy.", "lab_check": "This method missed its lab check, whose mark was a mean miss of 25%. On 36 shifts of a host's atom with one or two known bonds changed, r²SCAN's mean miss was 0.63 eV, or 56% of the measured shifts' mean size (59% in HSE06 and 52% in PBEsol). Of the 34 that were measured at 0.3 eV or more, it gave 33 the right sign and 1 almost no shift, but it gave the smaller shift of Si–H in silicon the wrong sign. All are lines of O, C, Si, Ge or As, so no metal's line was checked, and none was measured at a lone defect in a bulk crystal. They are of the same bond at a surface, at an interface or in a film, where its strain, screening and charge differ. Our shift was too large in 13 of the 14 where our defect was charged (mostly O–H), and too small in 15 of the 22 where it was neutral. On 6 shifts between two forms of a guest, mostly in heavily doped or implanted samples, r²SCAN's mean miss was 2.55 eV (89%), with every sign right. Most of that miss is from two shifts in SiO₂ between forms of opposite charge, which it made about 2.5 times too large.", "known_error": "In our tests in r²SCAN, a cell about twice as large moved 35 shifts at 16 charged defects by a mean 0.02 eV (1.5% of their mean size) and at most 0.08, and 12 shifts at 6 neutral ones by a mean 0.04 eV (6%) and at most 0.15, at a deep defect in silicon. A cutoff of 600 eV with harder PAW files for the light elements moved 20 shifts by a mean 0.01 eV (0.7%). Like atoms' core levels in the perfect cells differ by up to 0.04 eV, and mostly by under 0.01, so a shift of under 0.1 eV means little. Searching 61 defects again, with three times the random moves, found a lower state at 7 of their 183 stable charges (4%).", "notes": ["In our tests on a few gas molecules, the frozen core of this PAW file for Al put two Al 2p shifts a mean 0.15 eV (12%) off all-electron ΔSCF's in PySCF."], "lines": [{"line": "Al 2p", "atom": "Al1", "which": "the defect's own Al", "neighbours_in_r²SCAN": "3 O at 1.76 to 1.78 Å and 1 N at 1.91 Å", "Bader_charge_in_r²SCAN_e": 2.44, "against": "the line of Al_Y(0) in the same crystal", "shift_eV": {"r²SCAN": 0.33, "HSE06": 0.35, "PBEsol": 0.32}, "agreement_between_methods": "The three methods agree on the sign. They span 0.03 eV, or 9% of their mean size.", "parts_in_r²SCAN_eV": {"initial_state": 0.36, "screening": -0.03}, "alignment_and_images_included_in_r²SCAN_eV": 0.7, "reference_sites_in_r²SCAN": [{"neighbours": "4 O at 1.85 to 1.89 Å", "Bader_charge_e": 2.48}]}, {"line": "N 1s", "atom": "N2", "which": "the defect's own N", "neighbours_in_r²SCAN": "2 O at 1.48 to 1.51 Å, 1 Al at 1.91 Å and 2 Y at 2.65 to 2.88 Å", "Bader_charge_in_r²SCAN_e": -0.44, "against": "the line of N_O(-1) in the same crystal", "shift_eV": {"r²SCAN": 7.55, "HSE06": 7.72, "PBEsol": 7.16}, "agreement_between_methods": "The three methods agree on the sign. They span 0.56 eV, or 7% of their mean size.", "parts_in_r²SCAN_eV": {"initial_state": 6.67, "screening": 0.88}, "alignment_and_images_included_in_r²SCAN_eV": 0.92, "reference_sites_in_r²SCAN": [{"neighbours": "4 Y at 2.21 to 2.29 Å", "Bader_charge_e": -1.88}]}, {"line": "Y 3d", "atom": "Y8", "which": "the Y whose bonds the defect changes most, or one of several such, which is on or near a site of its own, 2.4 Å from the nearest part of the defect", "neighbours_in_r²SCAN": "5 O at 2.15 to 2.31 Å and 1 N at 2.65 Å", "Bader_charge_in_r²SCAN_e": 2.17, "against": "the line of Y on the same kind of site in the perfect crystal", "shift_eV": {"r²SCAN": 0.97, "HSE06": 1.04, "PBEsol": 0.92}, "shift_from_the_mean_line_of_all_its_sites_eV": {"r²SCAN": 0.95, "HSE06": 1.02, "PBEsol": 0.89}, "agreement_between_methods": "The three methods agree on the sign. They span 0.12 eV, or 12% of their mean size.", "parts_in_r²SCAN_eV": {"initial_state": 1.01, "screening": -0.04}, "alignment_and_images_included_in_r²SCAN_eV": 0.66, "reference_sites_in_r²SCAN": [{"share": 0.25, "neighbours": "6 O at 2.28 Å", "Bader_charge_e": 2.21, "shift_from_the_mean_eV": 0.08}, {"is_this_atom's": true, "share": 0.75, "neighbours": "6 O at 2.25 to 2.33 Å", "Bader_charge_e": 2.2, "shift_from_the_mean_eV": -0.03}]}], "structure_in_r²SCAN": {"shape": "One Al lies 0.72 Å from a 6-fold site of Y, with 3 O at 1.76 to 1.78 Å and 1 N at 1.91 Å. One N lies between the sites, with 2 O at 1.48 to 1.51 Å, 1 Al at 1.91 Å and 2 Y at 2.65 to 2.88 Å. A 4-fold site of O is empty, 2.75 Å from the Al and 1.88 Å from the N. Those two atoms are 1.91 Å apart. The site of Y that holds Al is of kind 2 of 2, which has 6 O at 2.25 to 2.33 Å in the perfect crystal.", "largest_force_eV_per_Å": 0.03, "triplet_above_the_closed_shell_at_this_structure_and_k_point_eV": 3.28, "nearest_and_most_shifted_atoms": {"columns": "atom, x, y and z (Å from the defect's middle), Bader charge (e), and initial-state shift (eV; Al 2p, N 1s, O 1s and Y 3d) from its own site in the perfect crystal, or for one of the defect's own atoms from its reference", "rows": ["Al1 -0.534 -0.517 1.244 +2.44 +0.36", "N2 -0.584 -0.143 -0.626 -0.44 +6.67", "O3 -1.152 -1.415 -1.130 -0.96 +2.78", "O4 -1.651 0.913 -0.751 -0.98 +2.97", "O5 1.014 -1.229 1.670 -1.57 +1.29", "O6 -1.183 0.887 2.104 -1.57 +1.21", "O7 -1.662 -1.788 1.779 -1.56 +1.28", "Y8 -0.202 1.924 -2.233 +2.17 +1.01", "Y9 2.573 -0.460 -2.235 +2.18 +0.95", "Y10 2.647 2.449 0.294 +2.17 +0.89", "O11 1.026 3.335 -1.004 -1.48 +1.00", "O12 3.803 1.025 -1.046 -1.48 +0.92", "O13 1.439 1.096 -3.437 -1.46 +0.88", "Y14 -2.946 -0.387 -2.262 +2.20 +0.82", "Y15 -0.138 -2.739 3.280 +2.19 +0.80", "Y16 -2.853 -0.387 3.275 +2.21 +0.81", "Y17 -2.804 2.235 0.927 +2.21 +1.03"]}, "references": {"Al_Y(0)": "One Al lies on a 6-fold site of Y, with 4 O at 1.85 to 1.89 Å. The site of Y that holds Al is of kind 2 of 2, which has 6 O at 2.25 to 2.33 Å in the perfect crystal.", "N_O(-1)": "One N lies on a 4-fold site of O, with 4 Y at 2.21 to 2.29 Å."}, "primitive_cell_Å": ["5.3045 5.3045 5.3045", "5.3045 -5.3045 -5.3045", "-5.3045 5.3045 -5.3045"], "supercell_matrix": [[-1, 1, 0], [0, -1, 1], [1, 2, 1]], "nearest_image_Å": 15}, "run_times": ["r²SCAN relaxation in VASP, with core levels and a triplet's single point, 3 runs (160 atoms): 1,226 to 1,908 s each on 16 vCPUs (AMD EPYC, Intel Xeon).", "r²SCAN relaxation of the perfect cell in VASP, with core levels and Bader charges (160 atoms): 566 s on 16 vCPUs (AMD EPYC).", "r²SCAN single point in VASP, and its Bader charges in critic2, 4 runs (160 atoms): 364 to 779 s each on 16 vCPUs (AMD EPYC, Intel Xeon).", "r²SCAN single points without a core hole and with each, in VASP, from a semilocal warm-up, 5 runs (160 atoms): 532 to 3,636 s each on 16 vCPUs (AMD EPYC).", "HSE06 single point without a core hole, in VASP, from a semilocal warm-up, 4 runs (160 atoms): 3,439 to 4,765 s each on 16 vCPUs (AMD EPYC).", "HSE06 single point with a core hole, in VASP, from a semilocal warm-up, 8 runs (160 atoms): 2,608 to 4,084 s each on 16 vCPUs (AMD EPYC, Intel Xeon).", "PBEsol single points without a core hole and with each, in VASP, from a semilocal warm-up, 5 runs (160 atoms): 437 to 1,552 s each on 16 vCPUs (AMD EPYC, Intel Xeon).", "PBEsol single point without a core hole, in VASP, from a semilocal warm-up (160 atoms): 256 s on 16 vCPUs (AMD EPYC)."]}